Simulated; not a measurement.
{"stack_from_the_bottom_up": "Mo(110) | L12 Al3Zr(111)", "subject": "The electrical resistance and the adhesion of a clean, sharp join of two conductors, as at the floor of a via in a chip's wiring.", "series": ["Sharp joins with Mo(110) (what changes is the other conductor, and with it the match of the lattices)", "Sharp joins with L12 Al3Zr(111) (what changes is the other conductor, and with it the match of the lattices)"], "method": {"structure": "Plane-wave PAW r²SCAN in our DFT code, at 0 K, with a smooth cutoff centred on 450 eV and no spin–orbit coupling. The slab has 120 atoms and 86 Å², with vacuum beyond it and a dipole correction. Its crystals share one plane lattice, at which each bulk was relaxed along the normal. Each lead's outer planes keep that bulk's spacing, and the upper ones move as one block. The rest was relaxed with 10 k-points in the plane and 0.2 eV of Gaussian smearing, without spin.", "search": "The learned potentials PET-MAD-XS and PET-MAD proposed forms, in 360 relaxations and short anneals. Those varied each crystal's translation and twin, and the number of each lead's atoms at its face (by whole formula units), which come from or go to its bulk. 2 of 2 independent searches ended within 0.01 J/m² of PET-MAD's lowest. r²SCAN relaxed 3 forms, and the lowest that kept both leads' crystals whole is given. The faces, their terminations and orientation, and the repeat were chosen, and not searched. The interfaces were kept sharp, so mixing and reaction weren't tried.", "resistance": "Landauer transmission at zero bias between two semi-infinite perfect crystals, from plane-wave PAW DFT in our DFT code, in r²SCAN, PBEsol and LAK (the meta-GGA of Lebeda, Aschebrock and Kümmel), all on one structure. The junction's potential comes from a slab of 228 atoms, with about 15 Å or more of each crystal, k-points that span 38 Å or more, a Gaussian smearing of 0.1 eV and no search for lower electronic states. Each crystal's potential comes from a bulk run of its own. The plane waves fade out smoothly around 450 eV in r²SCAN, 300 eV in PBEsol and 570 eV in LAK. The conductance per area, G, is averaged over the electrons' energies at 300 K, with the atoms at rest, and is summed over 56 inequivalent k-points in r²SCAN, on a fixed mesh of 18×6. With G₁ and G₂ the perfect crystals' ballistic conductances, the specific resistance is 1/G − (1/G₁ + 1/G₂)/2, a formula that takes the arriving electrons' directions to be randomised. 1 fΩ m² is 10⁻¹⁵ Ω m².", "adhesion": "The work of adhesion parts two materials. A bare lead is left with a perfect, pure face, for which any atoms come from or go to its bulk. Each half keeps the stack's plane lattice, and was shaken and relaxed by r²SCAN, with no search for reconstructions. The energies are single points with 22 k-points and 0.15 eV of smearing, extrapolated to none, each with a search for lower electronic states, which tries other magnetic orders in r²SCAN only. PBEsol and RPBE use r²SCAN's structures, scaled evenly to their own mean volume of the two leads."}, "checks_and_errors": {"resistance": "This method missed its lab check. On sharp joins of 27 pairs of elemental metals, the main method differed from the resistances measured in cold, mostly sputtered multilayers by a factor of 1.8 on average, with 16 too high, and several off by over threefold. A magnet counted by a quarter of the sum of its two spins' resistances. Without the 4 pairs that mix most in those samples the mean factor was 1.6. Where two pairs' measurements differ by over 75%, it ordered them rightly 83% of the time. Through a layer of h-BN it was many orders of magnitude under the one measurement, whose transferred sheet may not have been in clean contact. We found no usable measurement for a conducting liner, a residue or a compound's join. As a second code, SIESTA with TBtrans repeated 88 of our smaller junctions in PBEsol, on the same structures and by the same formula. Of those, 53 had a liner or residue, and 81 were drawn at random. It gave no result on 2 more. It hadn't finished 2 more. Our DFT code's whole resistance differed from SIESTA's by a median 1.9%, and by at most 17%.", "adhesion": "Works of adhesion missed our lab check, on 12 similar pairs, nearly all with Cu. Clean cells at 0 K differed from the measurements, most of which were made hot, by 99% of their size on average (10 too high).", "our_tests_of_these_stacks": "In 12 stacks, longer leads with refined k-points moved the resistance by under 4%, but by 9% through graphene. In eight, denser k-points moved the work by under 1%. Relaxing 4 Å more of each lead moved the work by up to 3%, and the resistance by up to 4% in six joins and by 5, 9 and 21% through three crystalline films. In 12 joins drawn at random, a search of twice the effort from another seed found a form over 0.01 J/m² lower once, by 0.02 J/m². Another orientation can change both values far more. ", "limits": "A real join is often rough, mixed or contaminated. A small repeat has no widely spaced misfit dislocations, and fixes the crystals' orientation and strain."}, "layers_in_r²SCAN": {"lower Mo": {"crystal": "bcc", "surface_cells": 12, "principal_strains_in_the_plane_percent": [2.9, -1.4], "strain_along_the_normal_percent": -0.8}, "upper Al3Zr": {"crystal": "L12", "surface_cells": 3, "principal_strains_in_the_plane_percent": [1.4, -2.8], "strain_along_the_normal_percent": 0.4, "least_angle_between_its_closest_rows_and_those_of_the_crystal_below_deg": 0}, "atoms_added_to_the_lower_and_the_upper_lead's_perfect_face": [0, 0]}, "resistance": {"by_method": {"r²SCAN": {"specific_resistance_fOhm_m2": 1.65, "conductance_per_fOhm_m2": 0.3637, "perfect_crystal's_ballistic_conductance_per_fOhm_m2": {"lower Mo": 1.13, "upper Al3Zr": 0.765}, "percent_of_channels_reflected": {"lower Mo": 67.7, "upper Al3Zr": 52.5}, "percent_that_must_reflect_for_want_of_a_channel_at_the_same_wavevector_of_this_cell": {"lower Mo": 32.0, "upper Al3Zr": 0.0}, "change_in_the_resistance_on_every_other_k_point_percent": -0.9}, "PBEsol": {"specific_resistance_fOhm_m2": 1.58, "conductance_per_fOhm_m2": 0.3782, "perfect_crystal's_ballistic_conductance_per_fOhm_m2": {"lower Mo": 1.17, "upper Al3Zr": 0.784}, "percent_of_channels_reflected": {"lower Mo": 67.8, "upper Al3Zr": 51.8}, "percent_that_must_reflect_for_want_of_a_channel_at_the_same_wavevector_of_this_cell": {"lower Mo": 33.0, "upper Al3Zr": 0.0}, "change_in_the_resistance_on_every_other_k_point_percent": -2.2}, "LAK": {"specific_resistance_fOhm_m2": 1.74, "conductance_per_fOhm_m2": 0.3487, "perfect_crystal's_ballistic_conductance_per_fOhm_m2": {"lower Mo": 1.09, "upper Al3Zr": 0.754}, "percent_of_channels_reflected": {"lower Mo": 67.9, "upper Al3Zr": 53.7}, "percent_that_must_reflect_for_want_of_a_channel_at_the_same_wavevector_of_this_cell": {"lower Mo": 31.0, "upper Al3Zr": 0.0}, "change_in_the_resistance_on_every_other_k_point_percent": -0.1}}, "range_across_methods_as_percent_of_their_mean": 9.8, "what_it_adds_to_a_via_of_10_by_10_nm_in_r²SCAN_ohm": 16.5, "specific_resistance_if_the_join_scattered_every_electron_at_random_from_r²SCAN's_leads_fOhm_m2": 1.1}, "adhesion": {"lower Mo | upper Al3Zr": {"work_of_adhesion_J_m2": {"r²SCAN": 3.72, "PBEsol": 3.89, "RPBE": 3.17}, "work_functions_of_the_parted_faces_in_r²SCAN_eV": {"lower half": 4.48, "upper half": 4.44}}}, "with_copper_for_comparison": {"Cu(111) | Mo(110)": {"specific_resistance_fOhm_m2": {"r²SCAN": 1.46, "PBEsol": 1.39, "LAK": 1.53}, "work_of_adhesion_J_m2": {"r²SCAN": 3.58, "PBEsol": 3.82, "RPBE": 2.85}}, "Cu(111) | L12 Al3Zr(111)": {"specific_resistance_fOhm_m2": {"r²SCAN": 1.38, "PBEsol": 1.34, "LAK": 1.4}, "work_of_adhesion_J_m2": {"r²SCAN": 2.46, "PBEsol": 2.65, "RPBE": 1.91}}}, "bonds_and_charges_in_r²SCAN": {"lower Mo | upper Al3Zr": {"spacing_of_the_two_first_layers_A": 2.3, "their_ranges_of_heights_A": [0.13, 0.37], "pairs_of_the_two_materials": {"Mo-Al": {"shortest_A": 2.65, "within_3.19_A": {"per_nm2": 32.7, "mean_A": 2.83}}, "Mo-Zr": {"shortest_A": 2.86, "within_3.48_A": {"per_nm2": 9.4, "mean_A": 2.99}}}, "atoms_at_the_interface": {"lower Mo": {"Mo": {"atoms": 12, "mean_bader_charge_e": -0.3}}, "upper Al3Zr": {"Zr": {"atoms": 3, "mean_bader_charge_e": 0.91}, "Al": {"atoms": 9, "mean_bader_charge_e": 0.11}}}}, "the leads' deeper relaxed planes": {"lower Mo": {"Mo": {"atoms": 24, "mean_bader_charge_e": 0.01}}, "upper Al3Zr": {"Zr": {"atoms": 6, "mean_bader_charge_e": 0.83}, "Al": {"atoms": 18, "mean_bader_charge_e": -0.3}}}, "net_bader_charge_e_per_nm2": {"lower Mo": -4.0, "upper Al3Zr": 4.0}}, "structure": {"about": "The relaxed slab. Its first 24 atoms and its next 24 are perfect crystal, which the lower and the upper lead continue.", "cell_A": [[5.6181, 0.0, 0.0], [-2.8091, 15.2249, 0.0], [0.0, 0.0, 34.0]], "atoms_A": [["Mo", 3.745, 5.075, 8.711], ["Mo", 2.809, 7.612, 8.711], ["Mo", 1.873, 10.15, 8.711], ["Mo", 0.936, 12.687, 8.711], ["Mo", 2.809, 0.0, 8.711], ["Mo", 1.873, 2.537, 8.711], ["Mo", 0.936, 5.075, 8.711], ["Mo", 0.0, 7.612, 8.711], ["Mo", -0.936, 10.15, 8.711], ["Mo", -1.873, 12.687, 8.711], ["Mo", 0.0, 0.0, 8.711], ["Mo", 4.682, 2.537, 8.711], ["Mo", -0.936, 6.344, 6.5], ["Mo", 3.745, 8.881, 6.5], ["Mo", 2.809, 11.419, 6.5], ["Mo", 1.873, 13.956, 6.5], ["Mo", 3.745, 1.269, 6.5], ["Mo", 2.809, 3.806, 6.5], ["Mo", 1.873, 6.344, 6.5], ["Mo", 0.936, 8.881, 6.5], ["Mo", 0.0, 11.419, 6.5], ["Mo", -0.936, 13.956, 6.5], ["Mo", 0.936, 1.269, 6.5], ["Mo", 0.0, 3.806, 6.5], ["Zr", 1.351, 2.523, 24.818], ["Zr", 1.351, 12.672, 24.818], ["Zr", 4.16, 7.598, 24.818], ["Al", 2.756, -0.015, 24.818], ["Al", 2.756, 10.135, 24.818], ["Al", -0.053, 5.06, 24.818], ["Al", 5.565, -0.015, 24.818], ["Al", -0.053, 10.135, 24.818], ["Al", 2.756, 5.06, 24.818], ["Al", 4.16, 2.523, 24.818], ["Al", -1.458, 12.672, 24.818], ["Al", 1.351, 7.598, 24.818], ["Zr", 4.16, 0.842, 27.186], ["Zr", -1.458, 10.992, 27.186], ["Zr", 1.351, 5.917, 27.186], ["Al", 2.756, 13.53, 27.186], ["Al", -0.053, 8.455, 27.186], ["Al", 2.756, 3.38, 27.186], ["Al", -0.053, 13.53, 27.186], ["Al", 2.756, 8.455, 27.186], ["Al", -0.053, 3.38, 27.186], ["Al", 1.351, 0.842, 27.186], ["Al", 1.351, 10.992, 27.186], ["Al", 4.16, 5.917, 27.186], ["Mo", 0.917, 1.246, 15.323], ["Mo", -0.023, 3.777, 15.286], ["Mo", -0.946, 6.295, 15.343], ["Mo", 3.784, 8.952, 15.325], ["Mo", 2.815, 11.45, 15.277], ["Mo", 1.864, 13.975, 15.305], ["Mo", 3.72, 1.263, 15.279], ["Mo", 2.797, 3.778, 15.319], ["Mo", 1.923, 6.353, 15.363], ["Mo", 0.95, 8.889, 15.408], ["Mo", 0.011, 11.451, 15.297], ["Mo", -0.938, 13.953, 15.307], ["Mo", 1.865, 2.542, 13.121], ["Mo", 0.942, 5.074, 13.134], ["Mo", 0.011, 7.617, 13.169], ["Mo", -0.926, 10.146, 13.141], ["Mo", -1.874, 12.693, 13.118], ["Mo", -0.003, 0.001, 13.116], ["Mo", 4.674, 2.529, 13.121], ["Mo", 3.747, 5.077, 13.134], ["Mo", 2.813, 7.604, 13.164], ["Mo", 1.87, 10.147, 13.133], ["Mo", 0.935, 12.69, 13.114], ["Mo", 2.801, 0.001, 13.124], ["Mo", 2.81, 3.808, 10.925], ["Mo", 1.871, 6.349, 10.933], ["Mo", 0.939, 8.875, 10.935], ["Mo", 0.001, 11.418, 10.922], ["Mo", -0.938, 13.955, 10.918], ["Mo", 0.935, 1.271, 10.921], ["Mo", 0.001, 3.811, 10.926], ["Mo", -0.938, 6.347, 10.938], ["Mo", 3.752, 8.877, 10.939], ["Mo", 2.81, 11.413, 10.924], ["Mo", 1.872, 13.956, 10.921], ["Mo", 3.742, 1.272, 10.917], ["Zr", 4.116, 7.589, 17.856], ["Zr", 1.557, 2.553, 17.788], ["Zr", 1.228, 12.608, 17.78], ["Al", 0.17, 5.127, 17.565], ["Al", -0.009, 15.202, 17.488], ["Al", 2.572, 10.069, 17.573], ["Al", 2.948, 5.096, 17.613], ["Al", 2.785, 15.205, 17.496], ["Al", -0.241, 10.079, 17.583], ["Al", 1.312, 7.607, 17.749], ["Al", 4.367, 2.624, 17.488], ["Al", -1.59, 12.56, 17.491], ["Zr", 1.367, 5.892, 20.117], ["Zr", 4.171, 0.829, 20.036], ["Zr", -1.49, 10.98, 20.086], ["Al", 2.819, 3.381, 20.095], ["Al", 2.739, 13.511, 20.01], ["Al", -0.076, 8.444, 20.118], ["Al", -0.014, 3.365, 20.049], ["Al", -0.085, 13.519, 20.058], ["Al", 2.729, 8.447, 20.102], ["Al", 4.182, 5.877, 20.085], ["Al", 1.369, 0.81, 20.026], ["Al", 1.312, 10.94, 20.052], ["Zr", 4.181, 4.209, 22.435], ["Zr", -1.467, 14.363, 22.405], ["Zr", 1.343, 9.294, 22.445], ["Al", -0.041, 1.673, 22.437], ["Al", -0.062, 11.834, 22.452], ["Al", 2.769, 6.755, 22.469], ["Al", 2.762, 1.67, 22.444], ["Al", 2.733, 11.836, 22.448], ["Al", -0.055, 6.757, 22.469], ["Al", 1.369, 4.196, 22.461], ["Al", 1.344, 14.358, 22.438], ["Al", -1.466, 9.292, 22.47]]}, "run_times": ["r²SCAN relaxation of a bulk crystal, in our DFT code (1 atoms): 4 s on 8 vCPUs (AMD EPYC).", "r²SCAN relaxation of a bulk crystal, in our DFT code (4 atoms): 8 s on 16 vCPUs (AMD EPYC).", "r²SCAN relaxation of the bulk crystals on their common plane lattice, in our DFT code (4 atoms): 140 s on 16 vCPUs (Intel Xeon).", "search for the stack's forms with the learned potentials PET-MAD-XS and PET-MAD, 2 runs (120 atoms): 413 to 467 s each on 16 vCPUs (AMD EPYC).", "r²SCAN relaxation of the stack, in our DFT code, 3 runs (120 atoms): 933 to 2,640 s each on 16 vCPUs (Intel Xeon, Intel Xeon Platinum 8259CL).", "r²SCAN single point, in our DFT code (120 atoms): 66 s on one H100.", "r²SCAN relaxation of one of the parted halves, in our DFT code, 2 runs (60 atoms): 127 to 172 s each on 16 vCPUs (Intel Xeon).", "r²SCAN single point, in our DFT code, 2 runs (60 atoms): 858 to 1,212 s each on 16 vCPUs (Intel Xeon).", "PBEsol relaxation of a bulk crystal, in our DFT code (1 atoms): 6 s on 8 vCPUs (AMD EPYC).", "PBEsol relaxation of a bulk crystal, in our DFT code (4 atoms): 19 s on 16 vCPUs (AMD EPYC 9755).", "PBEsol single point, in our DFT code, 2 runs (60 atoms): 254 to 634 s each on 16 vCPUs (Intel Xeon).", "RPBE relaxation of a bulk crystal, in our DFT code (1 atoms): 6 s on 8 vCPUs (AMD EPYC).", "RPBE relaxation of a bulk crystal, in our DFT code (4 atoms): 16 s on 16 vCPUs (Intel Xeon 6975P-C).", "RPBE single point, in our DFT code, 2 runs (60 atoms): 404 to 616 s each on 16 vCPUs (AMD EPYC, Intel Xeon).", "PBEsol single point, in our DFT code (120 atoms): 35 s on one H100.", "RPBE single point, in our DFT code (120 atoms): 49 s on one H100.", "r²SCAN transmission in our DFT code (228 atoms): 187 s on one H100.", "PBEsol transmission in our DFT code (228 atoms): 114 s on one H100.", "LAK transmission in our DFT code (228 atoms): 171 s on one H100."]}